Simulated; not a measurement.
{"subject": "Diffusion of one Sb adatom on Nb(100)", "series": ["Adatoms on Nb(100), in which the adatom changes", "Sb adatoms on metals' bcc (100) faces, in which the substrate's metal changes"], "substrate": "The cell has Nb₉₆ and one adatom, in 13.17 × 13.17 Å at 90°, and is 23.7 Å high. It was cut from the bcc crystal (a = 3.294 Å in r²SCAN+rVV10), and its lowest 32 atoms are held. The clean slab was relaxed in each semilocal method, also from one random shake, which found nothing lower by over 0.02 eV. No other reconstruction was tried, whatever the real face does.", "method": {"r²SCAN+rVV10": "Plane-wave PAW in the DFT code, with a cutoff of 450 eV (the middle of a smooth one), 3 × 3 k-points centred on Γ, Gaussian smearing of 0.15 eV extrapolated to zero, and a dipole correction. Sites and saddles were run without spin, unless a test of each found a lower magnetic state. Each site and saddle is converged to 0.03 eV/Å on DFT's own forces, and each saddle's DFT curvature along its path is negative or nearly zero, unless a doubt says otherwise. Forces had an SCF tolerance of 1e-6 eV an atom, which is looser than the default. Each energy had the default, and the program's search for lower electronic states.", "PBEsol": "Converged in the same way at its own lattice constant (-0.7%), with a cutoff of 420 eV. Its points began at r²SCAN+rVV10's, and it had no search of its own for other sites or paths.", "RPBE": "Converged in the same way at its own lattice constant (+1.1%), with a cutoff of 420 eV. Its points began at r²SCAN+rVV10's, and it had no search of its own for other sites or paths.", "search": "The learned potential PET-MAD-S v1.6.0, corrected to this case's 22 r²SCAN+rVV10 points, proposed the structures. From 5 unlike places it found 1 site and traced 2 paths between sites, and 2 exchanges with one surface atom, of which DFT followed the lowest if it came within about 0.6 eV of the hops. Every energy here is DFT's, but which sites a saddle joins, and the stability of each point in other directions, rest on that corrected potential.", "left_out": "The energies have no zero-point or thermal part, and no spin–orbit coupling. The cell is neutral, and the surface has no defects but those named."}, "known_errors": ["Against 87 measured barriers on flat faces, mostly of metals, r²SCAN+rVV10's median error is 26% (0.08 eV), more often too high than too low, which misses our mark of 20%. Between cases that share an adatom or a substrate and differ by over 0.1 eV, it has the right order in 169 of 186 pairs, with a mean error of 47% of the mean difference. The measurements have errors too, and those of different laboratories sometimes differ severalfold. On the 67 that all three have, the median errors are 25% in r²SCAN+rVV10, 26% in PBEsol and 19% in RPBE.", "Against 26 measured adsorption energies of metal atoms, nearly all on metals, r²SCAN+rVV10's median error is 26% (0.53 eV; always guessing the measured median gives 15%), and it binds too strongly in 21. That misses our mark of 10%.", "A harder search from other starts, begun on another potential, was made for 24 random cases of this sort. It changed none of 31 barriers by over 0.03 eV, and 2 more had a value in only one of the searches. Rearranged structures are only met by chance, and it met one over 0.1 eV below the usual search's lowest in 1 of those cases. In one its lowest site was 1.6 eV (20%) higher.", "In 15 random cases on flat metals, two more layers with a finer k-mesh and more vacuum changed barriers by a mean of 0.01 eV (2% of their mean size) and at most 0.03 eV, and adsorption energies by a mean of 0.04 eV (1% or less of their mean size) and at most 0.14 eV. In 1 case the larger cell gave no barrier. In one more the two cells' lowest sites were unlike structures, 2.8 eV apart.", "In 11 random cases on flat metals, a wider cell changed barriers by a mean of 0.01 eV (3% of their mean size) and at most 0.07 eV, and adsorption energies by a mean of 0.04 eV (1% of their mean size) and at most 0.11 eV. In one more the two cells' lowest sites were unlike structures, 1.1 eV apart."], "meanings": "An adsorption energy is from the clean slab and the free atom, and is negative where the atom binds. A barrier for hopping is the highest saddle on the lowest route that was found from the adatom's lowest site to a copy of it, less that site's energy. A structure counts as rearranged, and not as a site, if an atom of the slab has left its place, or if the adatom lies over 2 Å below where it would touch the slab from above (by covalent radii). In an exchange the adatom takes a surface atom's place, and that atom becomes the adatom. Its barrier also counts from the lowest site.", "energies_eV": {"barrier for hopping, in the easiest direction": {"r²SCAN+rVV10": 1.869, "PBEsol": 1.755, "RPBE": 1.738}, "barrier for exchange with a surface atom": {"r²SCAN+rVV10": 1.984, "PBEsol": 1.808, "RPBE": 1.839}, "adsorption energy": {"r²SCAN+rVV10": -5.742, "PBEsol": -5.823, "RPBE": -4.854}, "energy after an exchange, from the adatom's lowest site": {"r²SCAN+rVV10": 1.748}}, "agreement_between_methods": ["The barrier for hopping spans 0.131 eV among these 3 methods, or 7% of their mean size.", "The adsorption energy spans 0.969 eV among these 3 methods, or 18% of their mean size.", "Of the easiest hop and exchange, the easiest hop is lower in r²SCAN+rVV10, PBEsol and RPBE.", "They agree on the sign of each energy that more than one of them gives."], "rates_per_second": {"about": "At 25, 100, 250 and 400 °C, for crossing one copy of that saddle from the site that its barrier counts from, by transition-state theory with no tunnelling or recrossing. Every method takes r²SCAN+rVV10's prefactors, which treat the adatom alone, on a held slab, as a quantum harmonic oscillator. The prefactors haven't been checked against measurements, and an error of 0.1 eV in a barrier changes a rate 49-fold at 25 °C and 5.6-fold at 400 °C.", "hopping, in the easiest direction": {"prefactor": "2.9e12, 2.9e12, 2.9e12, 2.9e12 (from vibrations of 3.5, 3.6 and 4.1 THz at the site, and 3.6 and 4.9 THz across the saddle)", "r²SCAN+rVV10": "7.5e-20, 1.7e-13, 2.9e-6, 3.0e-2", "PBEsol": "6.3e-18, 5.8e-12, 3.6e-5, 2.1e-1", "RPBE": "1.2e-17, 9.8e-12, 5.3e-5, 2.8e-1", "fastest_over_slowest": "1.6e2, 59, 18, 9.6"}, "exchange with a surface atom": {"prefactor": "2.9e12, 2.9e12, 2.9e12, 2.9e12 (assumed to be that for hopping in the easiest direction, so these rates may be tenfold off or more)", "r²SCAN+rVV10": "8.5e-22, 4.7e-15, 2.3e-7, 4.1e-3", "PBEsol": "8.1e-19, 1.1e-12, 1.1e-5, 8.5e-2", "RPBE": "2.4e-19, 4.3e-13, 5.6e-6, 5.0e-2", "fastest_over_slowest": "9.4e2, 2.4e2, 50, 21"}}, "routes_in_r²SCAN+rVV10": {"barrier for hopping, in the easiest direction": "Routes of this height span the whole plane. On the corrected potential one of them has 1 move, of 3.3 Å, and advances by (-3.3, 0.0) Å.", "barrier for exchange with a surface atom": "On the corrected potential the Nb atom that is pushed out ends 4.9 Å from where the adatom was."}, "sites_and_saddles_in_r²SCAN+rVV10": {"lowest site": {"place": "a fourfold hollow", "nearest_neighbours_A": "4 Nb at 2.86, 1 Nb at 3.04", "height_over_the_clean_slab's_outermost_atom_A": 1.62, "most_displaced_atom_of_the_slab": "Nb, by 0.11 Å", "adatom's_Bader_charge_e": -1.01, "adatom's_Hirshfeld_moment_muB": 0.0, "change_in_the_work_function_eV": 0.16, "atoms_around_the_adatom_A": "Sb 0.00 0.00 0.00; Nb 1.70 1.70 -1.54; Nb -1.70 -1.70 -1.54; Nb -1.70 1.70 -1.54; Nb 1.70 -1.70 -1.54; Nb 0.00 0.00 -3.04"}, "saddle of the hop": {"energy_over_the_lowest_site_eV": 1.869, "nearest_neighbours_A": "2 Nb at 2.70, 2 Nb at 3.14", "height_over_the_clean_slab's_outermost_atom_A": 1.44, "most_displaced_atom_of_the_slab": "Nb, by 0.72 Å", "adatom's_Bader_charge_e": -0.85, "adatom's_Hirshfeld_moment_muB": 0.01, "cell's_moment_muB": 1.35, "change_in_the_work_function_eV": 0.22, "adatom's_rough_share_of_the_motion_along_the_path": 0.89, "atoms_around_the_adatom_A": "Sb 0.00 0.00 0.00; Nb 2.35 0.00 -1.31; Nb -2.35 0.00 -1.32; Nb 0.00 1.56 -2.73; Nb 0.00 -1.56 -2.73; Nb -1.67 3.15 -1.43; Nb 1.67 3.15 -1.43; Nb 1.67 -3.15 -1.43; Nb -1.67 -3.16 -1.43"}, "saddle of the exchange": {"energy_over_the_lowest_site_eV": 1.984, "nearest_neighbours_A": "1 Nb at 2.80, 1 Nb at 2.81, 2 Nb at 3.02, 2 Nb at 3.06", "height_over_the_clean_slab's_outermost_atom_A": 0.65, "most_displaced_atom_of_the_slab": "Nb, by 2.51 Å, with its neighbours 1 Nb at 2.58, 1 Nb at 2.59, 1 Nb at 2.74, 1 Nb at 2.75, 1 Sb at 2.81 Å", "adatom's_Bader_charge_e": -0.92, "adatom's_Hirshfeld_moment_muB": 0.0, "change_in_the_work_function_eV": 0.06, "adatom's_rough_share_of_the_motion_along_the_path": 0.51, "atoms_around_the_adatom_A": "Sb 0.00 0.00 0.00; Nb 1.29 -1.29 -2.12; Nb -1.95 1.94 0.58; Nb 2.93 0.38 -0.61; Nb -0.38 -2.93 -0.61; Nb 1.18 2.02 -1.98; Nb -2.02 -1.18 -1.98; Nb -2.09 2.08 -2.16; Nb -0.39 0.39 -3.71; Nb -0.61 3.89 -0.47; Nb -3.90 0.61 -0.47; Nb 2.88 -2.88 -0.73"}, "end of the exchange": {"energy_over_the_lowest_site_eV": 1.748, "nearest_neighbours_A": "1 Nb at 2.85, 1 Nb at 2.91, 2 Nb at 2.94, 1 Nb at 2.96, 2 Nb at 3.28, 2 Nb at 3.29, 1 Nb at 3.36", "height_over_the_clean_slab's_outermost_atom_A": 0.33, "most_displaced_atom_of_the_slab": "Nb, by 3.00 Å, with its neighbours 2 Nb at 2.54, 1 Nb at 2.61, 1 Sb at 2.85, 1 Nb at 3.03 Å", "place": "in the place of the atom that it pushed out", "adatom's_Bader_charge_e": -0.9, "adatom's_Hirshfeld_moment_muB": 0.0, "change_in_the_work_function_eV": -0.03, "atoms_around_the_adatom_A": "Sb 0.00 0.00 0.00; Nb -1.82 1.83 1.22; Nb 1.65 -1.65 -1.74; Nb -1.67 -1.65 -1.76; Nb 1.65 1.67 -1.76; Nb -1.66 1.67 -1.80; Nb -0.07 -3.27 -0.29; Nb 3.27 0.07 -0.29; Nb -3.28 0.24 -0.12; Nb -0.24 3.28 -0.12; Nb 0.00 0.00 -3.36"}}, "clean_surface": {"work_function_eV": {"r²SCAN+rVV10": 3.64, "PBEsol": 3.66, "RPBE": 3.39}, "top_layer's_d_band_centre_from_the_Fermi_level_eV": {"r²SCAN+rVV10": {"Nb": 0.66}}}, "free_atom": {"moment_muB": {"r²SCAN+rVV10": 3.0, "PBEsol": 3.0, "RPBE": 3.0}}, "run_times": ["r²SCAN+rVV10 relaxation of a bulk metal in the DFT code (1 atoms): 10 s on 8 vCPUs (AMD EPYC).", "r²SCAN+rVV10 relaxation of a clean slab (96 atoms): 1,505 s on 16 vCPUs (AMD EPYC).", "search for sites and paths on the learned potential PET-MAD-S v1.6.0 (97 atoms): 410 s on 8 vCPUs (AMD EPYC).", "r²SCAN+rVV10 single points that steer the search in the DFT code, 3 runs (97 atoms): 19 to 34 s each on one H100.", "search for sites and paths on the learned potential PET-MAD-S v1.6.0, corrected to the DFT points so far, 3 runs (97 atoms): 184 to 343 s each on 8 vCPUs (AMD EPYC).", "r²SCAN+rVV10 points that settle a minimum, and its search for lower states, in the DFT code, 2 runs (97 atoms): 76 to 123 s each on one H100.", "r²SCAN+rVV10 points that settle a saddle, and its search for lower states, in the DFT code, 2 runs (97 atoms): 97 to 158 s each on one H100.", "r²SCAN+rVV10 single point of a clean slab, with the search for lower states, in the DFT code (96 atoms): 2,869 s on 16 vCPUs (Intel Xeon).", "r²SCAN+rVV10 states of a free atom in the DFT code (1 atoms): 40 s on 8 vCPUs (AMD EPYC).", "r²SCAN+rVV10 single points for the adatom's vibrations in the DFT code, 2 runs (97 atoms): 29 to 50 s each on one H100.", "PBEsol relaxation of a bulk metal in the DFT code (1 atoms): 8 s on 8 vCPUs (AMD EPYC).", "PBEsol relaxation of a clean slab, 2 runs (96 atoms): 76 to 498 s each on 16 vCPUs (Intel Xeon).", "PBEsol single point of a clean slab, with the search for lower states, in the DFT code (96 atoms): 527 s on 16 vCPUs (Intel Xeon).", "PBEsol states of a free atom in the DFT code (1 atoms): 12 s on 8 vCPUs (AMD EPYC).", "PBEsol points that settle a minimum, and its search for lower states, in the DFT code (97 atoms): 34 s on one H100.", "PBEsol points that settle a saddle, and its search for lower states, in the DFT code, 2 runs (97 atoms): 48 to 54 s each on one H100.", "RPBE relaxation of a bulk metal in the DFT code (1 atoms): 8 s on 8 vCPUs (AMD EPYC).", "RPBE relaxation of a clean slab, 2 runs (96 atoms): 34 to 669 s each on 16 vCPUs (AMD EPYC).", "RPBE single point of a clean slab, with the search for lower states, in the DFT code (96 atoms): 440 s on 16 vCPUs (AMD EPYC).", "RPBE states of a free atom in the DFT code (1 atoms): 14 s on 8 vCPUs (AMD EPYC).", "RPBE points that settle a minimum, and its search for lower states, in the DFT code (97 atoms): 37 s on one H100.", "RPBE points that settle a saddle, and its search for lower states, in the DFT code, 2 runs (97 atoms): 43 to 59 s each on one H100."]}